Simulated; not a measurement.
{"reaction": "Hf(NMe2)3(O2CH) → Hf(NMe2)3 + O2CH", "what": "Loss of O2CH from tris(dimethylamido)(formato)hafnium as a radical, in the gas", "ligands": {"NMe2": "dimethylamido", "O2CH": "formato"}, "about": "Each species is calculated as one uncharged molecule in vacuum, in its lowest form found, whatever its form in a real solid, liquid or vapour. Molecules are chosen to fill series, and some have never been made.", "series": ["Loss of O2CH from M(NMe2)3(O2CH) as a radical, in the gas", "Loss of X from Hf(NMe2)3X as a radical, in the gas"], "method": {"program": "The DFT code, in Gaussian basis sets, with all electrons and scalar relativity (X2C).", "structures": "Shapes, conformers and spins were searched with the learned potential OrbMol-v2. The lowest few of each spin were then relaxed in PBE0-D3(BJ), which also gave the harmonic vibrations. That used x2c-TZVPPall on C and H, and the energies' basis on other atoms.", "energies": "Single points on those structures, each with a search for lower electronic states, in x2c-TZVPPall (quadruple zeta from K on) with added diffuse functions, and with no counterpoise correction. Open shells are unrestricted, and so is a singlet where that lowers it. Each species has the spin that is lowest in ωB97M-V, which is the main method. ωB97M(2) is a double hybrid. Its second-order term can fail badly for a partly filled d shell, above all in the first row.", "CCSD(T)": "On restricted Hartree–Fock orbitals, in x2c-TZVPPall, plus MP2's change on going to x2c-QZVPPall with added diffuse functions. Hf to Hg instead have cc-pwCVTZ-PP and cc-pwCVQZ-PP, with core potentials. The valence is correlated, with any shells just under it, and the rest is frozen. It isn't extrapolated to a complete basis. Where CCSD(T)'s reference wasn't Hartree–Fock's lowest determinant, both runs of MP2 kept that reference, by maximum overlap. ", "thermal_terms": "An ideal gas at 1 bar, of rigid rotors with PBE0-D3(BJ)'s unscaled harmonic vibrations. The entropy of modes under about 100 cm⁻¹ is damped by Grimme's formula. Only one conformer counts, so entropies and free energies of floppy molecules are rough. All the methods share these terms, and the spin–orbit shift.", "charges_and_bond_orders": "Intrinsic charges and spin populations come from the DFT code's own form of intrinsic atomic orbitals, and bond orders are Wiberg–Mayer indices in similar orbitals.", "spin_orbit_coupling": "Its shift is that of self-consistent two-component PBE0, in a triple-zeta basis with spin–orbit core potentials on heavy atoms. A light degenerate radical has its first-order lowering instead, and a free F, Cl or Br atom has its hydride's shift plus that lowering (an atom's from the DFT code's built-in PBE atom)."}, "check_against_measurements": "This reaction counts as unchecked, as the check had too few cases like it. On 30 measured transition metals' bond enthalpies (nearly all to F, Cl or methyl, and none of them to Zr or Hf), ωB97M-V is off by a mean of 18 kJ/mol (4.8%), and passes the marks that were set beforehand.", "check_of_the_search": "Of 139 random reactions that were searched again, with 2.5 times the effort and other random starts, 0 of 263 species and 2 of 32 saddles came out over 4 kJ/mol lower. The largest fall in a barrier was 41 kJ/mol (13%). The reaction enthalpies moved by a mean of 0.1 kJ/mol (0.04%). That leaves out 1 whose repeat hadn't ended.", "doubts": ["Some of these results are doubtful; see the notes after them."], "products_less_reactants": {"enthalpy_at_298_K_kJ_per_mol": {"ωB97M-V": 577.6, "PBE0-D3(BJ)": 537.5, "r²SCAN-D4": 522.8, "ωB97M(2)": 575.5, "CCSD(T)": 580.7}, "agreement": "The 5 values agree on its sign. They span 58 kJ/mol, or 10% of ωB97M-V's.", "its_parts_kJ_per_mol": {"ωB97M-V electronic energy": 596.7, "spin–orbit shift": -0.4, "PBE0-D3(BJ) zero-point energy": -20.5, "heating to 298 K": 1.9}, "PBE0-D3(BJ)_entropy_at_298_K_J_per_mol_K": 178, "ωB97M-V_Gibbs_energy_at_1_bar_kJ_per_mol": {"298 K": 524, "500 K": 487, "700 K": 449}, "D3(BJ)_dispersion's_part_of_PBE0's_value_kJ_per_mol": 14.9}, "the_broken_bond_in_PBE0-D3(BJ)": {"ligand": "O2CH", "binds": "by 2 of its 2 possible donor atoms", "distances_Å": {"Hf–O": [2.247, 2.31]}, "sum_of_those_bonds'_orders": 0.68, "ligand's_intrinsic_charge_e": -0.55, "ligand's_Bader_charge_e": -0.78, "electronic_energy_to_part_the_unrelaxed_fragments_kJ_per_mol": 592, "their_relaxation_afterwards_kJ_per_mol": {"the rest": -21, "the ligand": -15}}, "ceilings_on_the_rate": {"method": "A rough ceiling, as no path was searched: the equilibrium constant, times the rate at which the two products would rejoin if every collision of hard spheres 5 Å across did so, and at most kT/h. A barrier to rejoining, a change of spin or the need to line up makes the real rate lower, perhaps by powers of ten. It's the forward rate alone, in the high-pressure limit, so a small molecule at a reactor's pressure can be far slower, and a surface far faster. The rates aren't checked against measurements, and an error of 10 kJ/mol changes one 8-fold at 300 °C. The methods share their entropies, whose error can be tenfold too, and isn't in the spread.", "200 °C": {"log10_of_the_rate_per_s": {"ωB97M-V": -44.5, "PBE0-D3(BJ)": -40.1, "r²SCAN-D4": -38.5, "ωB97M(2)": -44.3, "CCSD(T)": -44.9}, "spread_across_methods_in_powers_of_ten": 6.4, "in_ωB97M-V": {"set_by": "the products' parting", "ΔH_kJ_per_mol": 577, "log10_of_the_prefactor_of_exp(−ΔH/RT)_per_s": 19.2}}, "300 °C": {"log10_of_the_rate_per_s": {"ωB97M-V": -33.4, "PBE0-D3(BJ)": -29.7, "r²SCAN-D4": -28.4, "ωB97M(2)": -33.2, "CCSD(T)": -33.7}, "spread_across_methods_in_powers_of_ten": 5.3, "in_ωB97M-V": {"set_by": "the products' parting", "ΔH_kJ_per_mol": 576, "log10_of_the_prefactor_of_exp(−ΔH/RT)_per_s": 19.1}}, "400 °C": {"log10_of_the_rate_per_s": {"ωB97M-V": -25.5, "PBE0-D3(BJ)": -22.4, "r²SCAN-D4": -21.3, "ωB97M(2)": -25.4, "CCSD(T)": -25.8}, "spread_across_methods_in_powers_of_ten": 4.5, "in_ωB97M-V": {"set_by": "the products' parting", "ΔH_kJ_per_mol": 575, "log10_of_the_prefactor_of_exp(−ΔH/RT)_per_s": 19.1}}}, "species": [{"species": "Hf(NMe2)3(O2CH)", "name": "tris(dimethylamido)(formato)hafnium", "formula": "C7H19HfN3O2", "spin": "singlet", "starts_relaxed": {"by the learned potential": 32, "by DFT, until clearly higher": 2}, "in_PBE0-D3(BJ)": {"bonds_to_the_centre": [{"ligand": "NMe2", "count": 1, "distances_Å": {"Hf–N": 2.028}, "bond_order": 0.99, "relaxed_force_constant_N_per_m": 302, "ligand's_intrinsic_charge_e": -0.31}, {"ligand": "NMe2", "count": 2, "distances_Å": {"Hf–N": 2.01}, "bond_order": 1.02, "relaxed_force_constant_N_per_m": 314, "ligand's_intrinsic_charge_e": -0.29}, {"ligand": "O2CH", "count": 1, "binds": "by 2 of its 2 possible donor atoms", "distances_Å": {"Hf–O": [2.247, 2.31]}, "sum_of_those_bonds'_orders": 0.68, "ligand's_intrinsic_charge_e": -0.55}], "angles_degrees": {"N–Hf–N": [102, 103, 109], "N–Hf–O": [90, 95, 98, 121, 124, 147], "O–Hf–O": [57]}, "centre's_charge_e": {"intrinsic": 1.43, "Bader": 2.5}, "dipole_moment_D": 0.52, "highest_filled_level_eV": -6.05, "orbital_gap_eV": 5.61, "zero_point_energy_kJ_per_mol": 703.5, "entropy_at_298_K_J_per_mol_K": 602, "strongest_harmonic_infrared_bands_[cm⁻¹,km/mol]": [[989, 349], [1630, 274], [2969, 399], [2976, 268], [3005, 178]], "atoms_Å": "Hf 0.000 0.000 0.000; C -0.502 -3.016 -0.694; N -0.664 -1.905 0.208; C -1.448 -2.270 1.364; H -1.472 -3.398 -1.047; H 0.085 -2.722 -1.564; H 0.015 -3.857 -0.209; H -1.581 -1.419 2.038; H -0.967 -3.075 1.940; H -2.451 -2.621 1.085; C 2.035 0.093 -2.424; N 0.706 0.017 -1.882; C -0.318 -0.025 -2.899; H 2.264 -0.777 -3.056; H 2.772 0.126 -1.621; H 2.169 0.990 -3.046; H -1.319 -0.093 -2.450; H -0.209 -0.899 -3.556; H -0.309 0.873 -3.532; C 2.354 1.237 1.410; N 1.553 0.039 1.289; C 2.040 -1.014 2.145; H 1.980 2.032 0.761; H 3.402 1.045 1.138; H 2.349 1.626 2.438; H 3.081 -1.274 1.907; H 1.434 -1.913 2.029; H 2.017 -0.717 3.203; O -2.024 0.775 0.593; C -1.642 1.976 0.524; O -0.467 2.254 0.196; H -2.356 2.779 0.752"}}, {"species": "Hf(NMe2)3", "name": "tris(dimethylamido)hafnium", "formula": "C6H18HfN3", "spin": "doublet", "⟨S²⟩_in_ωB97M-V": 0.752, "starts_relaxed": {"by the learned potential": 32, "by DFT, until clearly higher": 1}, "in_PBE0-D3(BJ)": {"bonds_to_the_centre": [{"ligand": "NMe2", "count": 3, "distances_Å": {"Hf–N": 2.024}, "bond_order": 1.01, "relaxed_force_constant_N_per_m": 302, "ligand's_intrinsic_charge_e": -0.33}], "angles_degrees": {"N–Hf–N": [120]}, "centre's_charge_e": {"intrinsic": 0.98, "Bader": 1.86}, "centre's_intrinsic_spin_population": 1.04, "dipole_moment_D": 0.32, "highest_filled_level_eV": -4.0, "orbital_gap_eV": 3.04, "zero_point_energy_kJ_per_mol": 639.5, "entropy_at_298_K_J_per_mol_K": 534, "strongest_harmonic_infrared_bands_[cm⁻¹,km/mol]": [[984, 354], [1293, 151], [2971, 678], [3010, 225], [3069, 131]], "atoms_Å": "Hf 0.000 0.000 0.000; C 2.575 1.302 -0.858; N 1.780 0.101 -0.957; C 2.414 -0.897 -1.779; H 2.723 1.781 -1.837; H 3.569 1.097 -0.437; H 2.100 2.036 -0.198; H 3.382 -1.215 -1.366; H 2.600 -0.523 -2.796; H 1.783 -1.784 -1.875; C -2.120 1.656 1.350; N -0.992 1.705 0.450; C -0.739 3.041 -0.024; H -1.969 2.306 2.224; H -3.052 1.972 0.860; H -2.275 0.643 1.735; H 0.094 3.054 -0.732; H -1.612 3.456 -0.546; H -0.493 3.728 0.798; C -0.179 -3.003 0.102; N -0.945 -1.782 0.170; C -2.350 -2.036 0.350; H 0.892 -2.793 0.006; H -0.301 -3.609 1.011; H -0.474 -3.627 -0.754; H -2.553 -2.567 1.292; H -2.920 -1.104 0.363; H -2.756 -2.652 -0.465"}}, {"species": "O2CH", "name": "the neutral radical of the formato ligand", "formula": "CHO2", "smiles": "[O]C=O", "spin": "doublet", "⟨S²⟩_in_ωB97M-V": 0.756}], "notes_on_the_results": {"doubts": ["CCSD(T) is unsure for O2CH, whose T1 diagnostic is 0.050.", "The DFT code warned of O2CH in CCSD(T) (other roots, reference not lowest), so that method's value is less sure."]}, "run_times": ["search over shapes, conformers and spins, with the learned potential OrbMol-v2, 3 runs (4 to 32 atoms): 10 to 540 s each on 4 vCPUs (AMD EPYC).", "PBE0-D3(BJ) relaxations and vibrations, in the DFT code, 2 runs (28 to 32 atoms): 367 to 974 s each on 16 vCPUs (AMD EPYC).", "single points in four functionals, with PBE0's charges and bond orders, in the DFT code, 2 runs (28 to 32 atoms): 234 to 310 s each on 16 vCPUs (AMD EPYC).", "PBE0-D3(BJ) relaxations and vibrations, in the DFT code (4 atoms): 54 s on 4 vCPUs (AMD EPYC).", "single points in four functionals, with PBE0's charges and bond orders, in the DFT code (4 atoms): 21 s on 4 vCPUs (AMD EPYC).", "PBE0 single points without and with spin–orbit coupling, in the DFT code (32 atoms): 43 s on 16 vCPUs (AMD EPYC).", "CCSD(T) in a triple-zeta basis, and MP2 in a quadruple-zeta one, in the DFT code (32 atoms): 71 s on one H200.", "PBE0 single points without and with spin–orbit coupling, in the DFT code (28 atoms): 122 s on 8 vCPUs (AMD EPYC).", "CCSD(T) in a triple-zeta basis, and MP2 in a quadruple-zeta one, in the DFT code (28 atoms): 174 s on one H100.", "PBE0 single points without and with spin–orbit coupling, in the DFT code (4 atoms): 18 s on 4 vCPUs (AMD EPYC).", "CCSD(T) in a triple-zeta basis, and MP2 in a quadruple-zeta one, in the DFT code, 2 runs (4 atoms): 28 to 47 s each on 4 vCPUs (AMD EPYC, Intel Xeon).", "PBE0-D3(BJ) single points of the two unrelaxed fragments, in the DFT code (28 atoms): 51 s on 8 vCPUs (AMD EPYC)."]}